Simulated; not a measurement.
{"material": "amorphous Si₅₃Al₄₇ oxide", "family": "silicate glasses and oxynitrides", "design": {"base": "Si", "second": "Al", "second_percent": 47, "third": null, "third_percent": 0, "fourth": null, "fourth_percent": 0, "nitrogen": 0}, "nominal_atomic_percent": {"Al": 17.0, "O": 63.83, "Si": 19.17}, "method": "One cell of this glass, which learned potentials quenched from the melt and DFT then relaxed. One cell's values scatter about the glass's. Springs kept the hot anions from pairing. So fast a quench leaves more disorder than a real glass has, and the composition may really crystallise or unmix. VASP then calculated the cells in r²SCAN+rVV10 at one k-point, without spin. A cell counts as relaxed if no force is over 0.15 eV/Å. A learned potential proposes how the ions follow a strain or a field, and directions in which it slides are pinned. That can leave one cell's modulus a fifth too high. The moduli are Voigt's averages, an upper bound. Neighbours are counted within 1.32 times the cation's usual distance to its three nearest anions, and their means are over the cations. The mean bond length averages each kind of bond's median. The formation energy is from the elements' crystals and molecules, whose runs had their own cutoff and k-meshes, with no correction. The electrons' responses are plain r²SCAN's. The spectrum is of independent electrons on a finer mesh, with the empty bands raised by HSE06's shift. Tauc's line is fitted where α is 30,000 to 200,000 per cm, and no gap is given where it ends well below the cells' lowest transitions. The index is at 633 nm, from ε∞ in a finite field, with that spectrum's dispersion.", "check_against_measurements": {"summary": "Against measurements on dense films and bulk glasses of oxides and oxynitrides, this method's mean error, and its root-mean-square error in a change, were: density 1% low and 5% (45 cases); Young's modulus 18% low and 21% (29 cases); index 1% high and 3% (34 cases); dielectric constant κ 3% low and 37% (76 cases); Tauc gap 13% low and 23% (31 cases, and 1 with no value). Over amorphous materials of all sorts, they were 1% high and 2% for 50 bond lengths, and 1% high and 13% for 53 coordination numbers. No formation energy or thermal conductivity was compared.", "properties": {"density": {"bar": "met", "least_change_taken_as_resolved": "12%"}, "Young's modulus": {"bar": "missed, with an error in a change of 21% (23% among films), against a bar of 11% and 64% for predicting no change", "least_change_taken_as_resolved": "26%"}, "refractive index": {"bar": "missed, with an error in a change of 4.1% among films, against a bar of 3.5% and 19% for predicting no change", "least_change_taken_as_resolved": "7%"}, "dielectric constant κ": {"bar": "missed, with an error in a change of 37% (45% among films), against a bar of 15% and 90% for predicting no change", "least_change_taken_as_resolved": "45%"}, "Tauc gap": {"bar": "missed, with an error in a change of 23%, against a bar of 9% and 39% for predicting no change", "least_change_taken_as_resolved": "26%"}, "mean bond length": {"bar": "missed, with an error in a change of 2.7% among films, against a bar of 2% and 22% for predicting no change", "least_change_taken_as_resolved": "4%"}, "mean coordination number": {"bar": "missed, with an error in a change of 13% (15% among films), against a bar of 10% and 69% for predicting no change", "least_change_taken_as_resolved": "17%"}}}, "atoms_in_the_cell": {"Al": 18, "O": 65, "Si": 19}, "density_g_per_cm3": 2.563, "youngs_modulus_gpa": 94.466, "mean_coordination": 4.189, "mean_bond_length_angstrom": 1.711, "formation_energy_ev_per_atom": -3.035, "static_dielectric_constant": 5.583, "refractive_index": 1.547, "tauc_gap_ev": 6.206, "bulk_modulus_gpa": 64.21, "shear_modulus_gpa": 37.642, "electronic_dielectric_constant": 2.364, "hse06_gap_between_levels_at_gamma_ev": 5.585, "failures": [], "structure_from_the_learned_potential": {"cubic_cell_side_angstrom": 11.025, "positions_angstrom": {"Al": [[1.487, 6.53, 7.288], [8.688, 3.58, 10.026], [3.198, 7.863, 9.046], [0.556, 7.796, 4.242], [0.262, 9.268, 6.776], [0.401, 9.182, 1.431], [4.112, 8.028, 6.077], [6.595, 5.719, 2.47], [2.749, 5.548, 4.372], [2.843, 2.328, 4.207], [10.728, 5.202, 3.901], [0.466, 7.393, 10.502], [5.884, 6.267, 5.26], [7.342, 5.548, 8.08], [9.093, 7.477, 3.144], [0.367, 1.994, 10.097], [4.078, 4.688, 2.007], [6.291, 3.634, 4.218]], "O": [[5.924, 7.841, 6.176], [3.996, 9.903, 6.245], [4.462, 2.136, 9.97], [2.907, 1.165, 0.968], [6.549, 5.639, 9.59], [6.359, 7.826, 0.09], [6.464, 0.376, 8.496], [3.329, 6.303, 2.405], [5.044, 3.421, 5.437], [1.606, 7.893, 0.872], [8.028, 9.423, 6.421], [5.347, 9.611, 4.255], [0.979, 7.785, 6.099], [8.009, 2.096, 9.599], [5.955, 5.275, 6.903], [4.199, 6.899, 10.033], [0.836, 10.748, 1.729], [10.685, 9.04, 10.759], [1.528, 10.406, 7.02], [1.518, 7.325, 9.121], [4.109, 6.562, 5.024], [6.988, 5.273, 4.349], [10.407, 9.4, 5.193], [8.395, 10.126, 9.867], [0.017, 5.755, 7.98], [4.091, 8.694, 1.379], [5.726, 10.221, 10.652], [8.251, 6.432, 1.975], [10.275, 6.3, 0.044], [8.227, 1.551, 6.918], [8.021, 6.959, 7.379], [2.088, 8.491, 3.326], [0.522, 2.143, 0.761], [5.478, 5.691, 1.014], [0.219, 3.256, 7.39], [1.936, 5.114, 6.154], [3.954, 0.945, 4.361], [6.503, 8.853, 8.508], [1.194, 6.148, 3.877], [3.347, 3.822, 0.704], [8.747, 4.47, 8.38], [3.363, 9.586, 8.834], [3.834, 3.624, 7.826], [6.071, 7.268, 3.365], [10.274, 4.856, 2.288], [7.499, 2.479, 4.456], [2.124, 2.547, 5.763], [1.585, 1.801, 3.175], [6.517, 9.561, 1.968], [10.505, 8.351, 2.65], [6.167, 0.538, 5.722], [9.882, 6.688, 4.442], [10.912, 3.883, 4.95], [10.282, 9.282, 8.185], [8.59, 0.217, 4.652], [10.705, 0.483, 9.618], [8.403, 4.405, 0.444], [5.678, 4.109, 2.671], [8.048, 8.794, 3.908], [3.21, 4.027, 3.573], [3.24, 7.295, 7.371], [6.281, 2.945, 7.826], [10.475, 3.502, 9.72], [2.138, 2.39, 9.643], [3.518, 0.979, 7.715]], "Si": [[6.42, 8.829, 3.374], [5.21, 3.791, 6.972], [2.833, 7.809, 2.046], [7.278, 1.734, 8.235], [6.821, 10.156, 9.448], [3.51, 2.269, 8.649], [10.019, 10.058, 9.569], [7.619, 1.254, 5.435], [1.4, 1.208, 1.735], [5.555, 9.067, 0.745], [1.044, 3.669, 6.029], [5.623, 6.454, 10.612], [9.411, 5.455, 1.113], [3.004, 10.482, 7.563], [10.434, 4.339, 8.267], [7.188, 8.284, 7.178], [8.854, 9.741, 5.083], [3.27, 2.404, 0.038], [4.837, 10.916, 5.099]]}}, "structure_relaxed_by_dft": {"cubic_cell_side_angstrom": 11.009, "positions_angstrom": {"Al": [[1.494, 6.527, 7.279], [8.67, 3.575, 10.009], [3.197, 7.858, 9.03], [0.556, 7.794, 4.249], [0.265, 9.263, 6.761], [0.379, 9.164, 1.427], [4.114, 8.025, 6.059], [6.575, 5.703, 2.464], [2.749, 5.553, 4.35], [2.85, 2.334, 4.202], [10.71, 5.194, 3.908], [0.466, 7.384, 10.488], [5.87, 6.261, 5.239], [7.334, 5.539, 8.063], [9.075, 7.451, 3.152], [0.365, 1.99, 10.078], [4.066, 4.678, 2.0], [6.277, 3.619, 4.206]], "O": [[5.925, 7.831, 6.152], [3.994, 9.897, 6.233], [4.459, 2.135, 9.965], [2.894, 1.145, 0.967], [6.54, 5.619, 9.574], [6.353, 7.811, 0.094], [6.447, 0.376, 8.472], [3.32, 6.29, 2.415], [5.038, 3.411, 5.429], [1.594, 7.882, 0.884], [8.017, 9.421, 6.417], [5.337, 9.594, 4.249], [0.985, 7.78, 6.093], [8.011, 2.084, 9.58], [5.948, 5.28, 6.885], [4.191, 6.883, 10.011], [0.815, 10.726, 1.747], [10.667, 9.026, 10.74], [1.526, 10.408, 7.005], [1.519, 7.321, 9.11], [4.101, 6.559, 5.013], [6.972, 5.262, 4.333], [10.394, 9.371, 5.176], [8.373, 10.103, 9.851], [0.023, 5.752, 7.967], [4.083, 8.679, 1.384], [5.703, 10.207, 10.632], [8.23, 6.423, 1.974], [10.254, 6.293, 0.04], [8.234, 1.536, 6.905], [8.024, 6.953, 7.378], [2.093, 8.483, 3.346], [0.517, 2.134, 0.759], [5.458, 5.678, 1.014], [0.241, 3.251, 7.395], [1.944, 5.112, 6.147], [3.959, 0.951, 4.334], [6.473, 8.836, 8.491], [1.184, 6.143, 3.876], [3.314, 3.813, 0.707], [8.737, 4.459, 8.363], [3.355, 9.582, 8.825], [3.834, 3.638, 7.831], [6.051, 7.253, 3.347], [10.251, 4.854, 2.295], [7.507, 2.491, 4.453], [2.142, 2.54, 5.765], [1.586, 1.807, 3.178], [6.516, 9.551, 1.962], [10.482, 8.327, 2.65], [6.166, 0.544, 5.711], [9.857, 6.67, 4.458], [10.908, 3.872, 4.95], [10.265, 9.268, 8.164], [8.577, 0.208, 4.625], [10.69, 0.48, 9.601], [8.387, 4.395, 0.447], [5.663, 4.084, 2.656], [8.028, 8.763, 3.912], [3.208, 4.025, 3.572], [3.243, 7.296, 7.356], [6.283, 2.946, 7.809], [10.461, 3.502, 9.714], [2.132, 2.376, 9.627], [3.536, 0.988, 7.696]], "Si": [[6.407, 8.813, 3.364], [5.205, 3.795, 6.963], [2.826, 7.801, 2.055], [7.274, 1.726, 8.216], [6.798, 10.139, 9.429], [3.511, 2.271, 8.638], [9.995, 10.04, 9.553], [7.623, 1.253, 5.42], [1.388, 1.201, 1.744], [5.545, 9.056, 0.744], [1.061, 3.663, 6.027], [5.615, 6.44, 10.596], [9.39, 5.452, 1.113], [3.005, 10.476, 7.549], [10.423, 4.335, 8.256], [7.178, 8.273, 7.167], [8.839, 9.72, 5.072], [3.255, 2.392, 0.043], [4.834, 10.906, 5.086]]}}, "run_times": ["melt and quench on the learned potential PET-MAD-S 1.6, 6 runs (97 to 102 atoms): 3,425 to 6,563 s each on 4 vCPUs (AMD EPYC, Intel Xeon).", "r²SCAN+rVV10 relaxation in VASP, 6 runs (97 to 102 atoms): 187 to 408 s each on 16 vCPUs (AMD EPYC, Intel Xeon).", "r²SCAN response to a field in VASP, 4 runs (97 to 102 atoms): 554 to 1,628 s each on 16 vCPUs (AMD EPYC, Intel Xeon).", "r²SCAN+rVV10 force constants in VASP, 4 runs (97 to 102 atoms): 451 to 645 s each on 16 vCPUs (AMD EPYC, Intel Xeon).", "r²SCAN+rVV10 elastic constants in VASP, 6 runs (97 to 102 atoms): 602 to 938 s each on 16 vCPUs (AMD EPYC, Intel Xeon).", "HSE06 levels in VASP, 4 runs (97 to 102 atoms): 114 to 128 s each on 16 vCPUs (AMD EPYC, Intel Xeon).", "r²SCAN optical spectrum in VASP, 4 runs (97 to 102 atoms): 346 to 693 s each on 16 vCPUs (AMD EPYC, Intel Xeon).", "r²SCAN response to a field in VASP (again, by damped steps, as the Born charges had missed their sum rule), 3 runs (97 to 102 atoms): 1,626 to 2,547 s each on 16 vCPUs (AMD EPYC)."]}